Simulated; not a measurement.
{"formula": "Y3Zn4Sn4", "space_group": "Immm", "property": "Mössbauer parameters", "of": {"nucleus": "119Sn"}, "method": {"name": "r²SCAN", "program": "dft", "known_error": "In our tests its isomer shifts missed 27 measured ones by 0.12 mm/s on average, and its splittings were typically a quarter off, and too large for tin(II)."}, "notes": ["The parameters are for atoms at rest. Velocities are for the γ ray of 23.87 keV. The splitting has the sign of eQVzz, for the excited level's tabulated quadrupole moment Q of −132 mb (Stone, IAEA, INDC(NDS)-0833, 2021). A site's number counts its element's sites in the structure's order.", "The isomer shift is against CaSnO₃ or SnO₂, from the density at the nucleus by a straight line that is fitted to the measured shifts of 27 sites. How well it ranks similar crystals hasn't been tested.", "Spin–orbit coupling is left out, which can move the gradients at and beside Sn. In our tests it moved some heavy elements' by next to nothing, and Bi's in Bi₂Se₃ by over half.", "The remaining notes are on the crystal's structure and ground state.", "r²SCAN puts grey tin, the reference for Sn, about 0.1 eV per atom too far below white tin, the metal (against the real difference in Mehl et al., arXiv:2010.07168). So a metal's formation energy can be about 0.1 eV too high for each Sn atom, as our fit to measured intermetallics also finds, with a wide scatter. That changes its energy above the hull only where elemental Sn is a competing phase."], "structure": {"cell": {"a": 4.189, "b": 4.435, "c": 26.9}, "sites": [["Y", "2a", 0, 0, 0], ["Y", "4j", 0.5, 0, 0.3571], ["Zn", "4i", 0, 0, 0.2528], ["Zn", "4j", 0.5, 0, 0.0953], ["Sn", "4i", 0, 0, 0.4489], ["Sn", "4j", 0.5, 0, 0.1897]], "relaxed_in": "r²SCAN", "starting_structure": "a guess, made by putting other elements into a known structure and scaling its cell"}, "values": {"sites": {"Sn1": {"isomer_shift_mm_per_s": 1.65, "quadrupole_splitting_mm_per_s": -0.86, "Vzz_1e21_V_per_m2": 10.4, "asymmetry": 0.19, "Vzz_axis": "along c (towards a neighbouring Sn)"}, "Sn2": {"isomer_shift_mm_per_s": 1.67, "quadrupole_splitting_mm_per_s": -0.24, "Vzz_1e21_V_per_m2": 2.94, "asymmetry": 0.07, "Vzz_axis": "along c (towards a neighbouring Zn)"}}, "mean_isomer_shift_mm_per_s": 1.66}, "ground_state": {"method": "r²SCAN", "program": "dft", "energy_above_hull_meV_per_atom": 134, "magnetic_order": "none"}, "notes_on_the_results": {"notes": ["By Löwdin's projections, Sn1's valence shell holds 1.37 s and 3.39 p electrons, of which the p orbital along the axis of Vzz holds 0.98 electrons, and the two across it 1.20 each on average; Sn2's valence shell holds 1.52 s and 3.81 p electrons, of which the p orbital along the axis of Vzz holds 1.27 electrons, and the two across it 1.27 each on average. These counts move charge from anions to cations, so they compare only between sites with like neighbours, and to about 0.03 electron. In our tests such counts followed large changes of a gradient, but not always those of about 10%. In a few test crystals an s electron was worth about +3.6 mm/s of shift, and a p electron −0.4."]}, "run_times": {"this_property": ["r²SCAN single point with electric field gradients, 2 runs (11 atoms): 12 s (400 k-points) and 34 s (880 k-points) on 16 vCPUs (Intel Xeon).", "r²SCAN single point (11 atoms, 400 k-points): 21 s on 16 vCPUs (Intel Xeon).", "Together these used 18 vCPU-minutes."]}}